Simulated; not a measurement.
{"formula": "Na2Ni2ZrS4", "space_group": "P-1", "property": "orbital make-up of the electronic states", "method": {"name": "r²SCAN, with Löwdin's projections of the states", "program": "our DFT code", "known_error": "In our tests on 61 crystals, our DFT code and VASP agreed within 0.05 eV on a centre and 1 point on a share nine times in ten, but another choice of orbitals often changes a share by 10 to 60% of itself, and typically moves a centre by 0.1 eV, or by 0.3 for an early metal's d and 0.7 for a metal's p."}, "notes": ["Our DFT code projects the states on free atoms' orbitals, made orthogonal by Löwdin's method, and our own script averages over energy, so counts and shares are approximate.", "A shell's centre is the mean energy of the middle 80% of its filled states, over all its element's atoms, and its marks are the means around their 10% and 90% points. Its count includes its share of the bonds, so a formally empty shell has one too.", "Energies are from the valence-band top, and states are counted down to −12 eV, or −17 for Zr 4d and S 3p. A shell may have gaps between its marks, so its centre is a mean and needn't be a level. Weight in a distant band can pull a mark far out, and the centre too.", "The shares of the highest filled and the lowest empty state are means over any states that are degenerate with them. Those within 0.3 eV can differ, since a flatter band nearby can outweigh that state.", "The rest of the states lies in shells that aren't named, such as most elements' outer s, or in no orbital, as between the atoms. Most metals' empty p shells aren't projected on, so their neighbours' counts and shares take in part of that weight.", "The remaining notes are on the crystal's structure and ground state.", "r²SCAN's large moments can open a gap in a chalcogenide or pnictide of Fe, Co or Ni that is really a metal, as FeSe is, though a real gap may also be over twice as wide.", "r²SCAN can choose the wrong magnetic order, or give one to a crystal that really has none."], "caution": "The crystal's structure or ground state is in some doubt; see the notes after the results.", "values": {"filled_shells": {"Ni 3d": {"electrons_per_atom": 8.7, "centre_eV": -2.14, "lower_mark_eV": -4.5, "upper_mark_eV": -0.7}, "Zr 4d": {"electrons_per_atom": 2.8, "centre_eV": null, "lower_mark_eV": null, "upper_mark_eV": -1.2}, "S 3p": {"electrons_per_atom": 4.9, "centre_eV": -4.1, "lower_mark_eV": -5.8, "upper_mark_eV": -1.4}}, "shares_within_0.3_eV_of_the_valence_band_top_percent": {"Ni 3d": 55, "S 3p": 36, "Zr 4d": 4, "the rest": 5}, "shares_within_0.3_eV_of_the_conduction_band_bottom_percent": {"Ni 3d": 67, "S 3p": 16, "Zr 4d": 12, "the rest": 5}, "shares_of_the_highest_filled_state_percent": {"Ni 3d": 48, "S 3p": 46, "Zr 4d": 2, "the rest": 5}, "shares_of_the_lowest_empty_state_percent": {"Zr 4d": 76, "S 3p": 9, "Ni 3d": 8, "the rest": 7}}, "structure": {"cell": {"a": 3.652, "b": 7.017, "c": 7.047, "alpha": 110.46, "beta": 91.24, "gamma": 104.84}, "sites": [["Na", "2i", 0.1347, 0.267, 0.5572], ["Ni", "2i", 0.3426, 0.6278, 0.0025], ["Zr", "1a", 0, 0, 0], ["S", "2i", 0.1925, 0.4081, 0.2], ["S", "2i", 0.488, 0.9651, 0.2445]], "relaxed_in": "r²SCAN", "starting_structure": "a calculated one from the Alexandria database"}, "ground_state": {"method": "r²SCAN", "program": "our DFT code", "energy_above_hull_meV_per_atom": 69, "magnetic_order": "antiferromagnetic"}, "notes_on_the_results": {"notes": ["Part of Zr 4d lies far down, among the s bands, which pull its lower mark down to −10.6 eV, and can pull its centre too, which comes out at −4.17 eV, so neither is given as a value.", "The remaining notes are on the crystal's structure and ground state.", "The crystal's relaxation began in space group C2/m with 9 atoms in the primitive cell, and didn't keep that symmetry.", "Against the structure on which the magnetic orders were first compared, the lowest one's relaxation strains the crystal by up to 1.3% and shifts atoms by up to 0.11 Å."]}, "run_times": {"this_property": ["Our DFT code, r²SCAN single point with density of states (18 atoms, 5×5×5 k-mesh, 9×9×9 k-mesh for the density of states, spin-polarised): 1.8 min on 16 vCPUs (Intel Xeon)."]}}